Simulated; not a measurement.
{"formula": "C16H12N2OS", "space_group": "P-1", "property": "relaxed structure and formation energy", "method": {"name": "r²SCAN+rVV10", "program": "dft", "known_error": "On molecular and organic crystals with hydrogen in our tests, none with a Hubbard U, it put 14 formation energies 0.1 eV per atom below their measured enthalpies, and made volumes 5% too small, on average. Its competing phases and elements may have used any of our builds. Put on one zero, their energies agreed within 0.13 meV per atom in nine of ten, but about one magnetic run in fifty ended in another state."}, "notes": ["The hull is built from a list of measured and predicted phases of these elements, in the same method. Most of those were relaxed by a learned potential and then loosely by DFT, which in a few left the potential's cell as it was.", "The formation energy leaves out zero-point energy, which matters with so much hydrogen.", "The cohesive energy is relative to free atoms, and not to free molecules.", "An organic compound can lie far above the hull and still keep, since its bonds change only over high barriers.", "The groups are judged by their atoms' distances, and leave out bonds to metals.", "A label such as C1 counts that element's sites, in the structure's order.", "The formation energy is relative to graphite, H₂ molecules, O₂ molecules, N₂ molecules and orthorhombic S₈.", "Our list of phases has no other structure of this formula, so none was compared.", "In a crystal of molecules, the gap in r²SCAN+rVV10 was typically 35 to 45% narrower than by G₀W₀ in our tests."], "structure": {"cell": {"a": 7.021, "b": 9.158, "c": 10.39, "alpha": 76.19, "beta": 80.57, "gamma": 88.24}, "sites": [["C", "2i", -0.0063, 0.1036, 0.3387], ["C", "2i", 0.0534, 0.3958, 0.1835], ["C", "2i", 0.0941, 0.2897, 0.6536], ["C", "2i", 0.1291, 0.6498, 0.7456], ["C", "2i", 0.1589, 0.7964, 0.6684], ["C", "2i", 0.1775, 0.3419, 0.5201], ["C", "2i", 0.1777, 0.1515, 0.2706], ["C", "2i", 0.2087, 0.2976, 0.192], ["C", "2i", 0.2138, 0.243, 0.7492], ["C", "2i", 0.2378, 0.8556, -0.0026], ["C", "2i", 0.2437, 0.953, 0.0824], ["C", "2i", 0.3357, 0.7227, 0.0139], ["C", "2i", 0.3777, 0.3462, 0.4878], ["C", "2i", 0.3552, 0.9159, 0.1826], ["C", "2i", 0.4117, 0.2533, 0.7054], ["C", "2i", 0.4522, 0.6802, 0.1166], ["H", "2i", 0.0282, 1.0108, 0.602], ["H", "2i", 0.0617, 0.7141, 0.3176], ["H", "2i", 0.0763, 0.5096, 0.1223], ["H", "2i", 0.0893, 0.3793, 0.4424], ["H", "2i", 0.1546, 0.8868, 0.9156], ["H", "2i", 0.1645, 0.0569, 0.0706], ["H", "2i", 0.1568, 0.2032, 0.8548], ["H", "2i", 0.2471, 0.5708, 0.7519], ["H", "2i", 0.3, 0.8325, 0.612], ["H", "2i", 0.3312, 0.6452, 0.9505], ["H", "2i", 0.3514, 0.3357, 0.14], ["H", "2i", 0.4471, 0.3882, 0.3844], ["O", "2i", 0.456, 0.4374, 0.8585], ["N", "2i", 0.4608, 0.7865, 0.196], ["N", "2i", 0.4948, 0.3038, 0.5792], ["S", "2i", 0.3735, 0.0263, 0.297]], "relaxed_in": "r²SCAN+rVV10", "before_relaxation": {"source": "a measured one from the Crystallography Open Database", "space_group": "P-1", "cell": {"a": 7.215, "b": 9.42, "c": 10.43, "alpha": 76.34, "beta": 79.37, "gamma": 84.64}, "sites": [["C", "2i", 0.0069, 0.1067, 0.3314], ["C", "2i", 0.0486, 0.3925, 0.1894], ["C", "2i", 0.1086, 0.2699, 0.6694], ["C", "2i", 0.127, 0.6528, 0.7455], ["C", "2i", 0.1484, 0.7956, 0.6755], ["C", "2i", 0.1675, 0.3277, 0.5362], ["C", "2i", 0.1842, 0.1531, 0.2667], ["C", "2i", 0.2066, 0.2959, 0.1947], ["C", "2i", 0.2321, 0.2306, 0.7572], ["C", "2i", 0.2393, 0.8518, 0.0007], ["C", "2i", 0.2514, 0.9534, 0.0781], ["C", "2i", 0.3278, 0.7179, 0.0238], ["C", "2i", 0.3563, 0.3478, 0.4912], ["C", "2i", 0.3585, 0.9171, 0.1764], ["C", "2i", 0.4138, 0.2539, 0.7077], ["C", "2i", 0.4427, 0.6748, 0.1262], ["H", "2i", 0.0073, 0.9895, 0.6209], ["H", "2i", 0.0194, 0.7428, 0.2993], ["H", "2i", 0.0617, 0.4887, 0.1414], ["H", "2i", 0.0812, 0.3528, 0.4773], ["H", "2i", 0.1686, 0.8777, 0.9318], ["H", "2i", 0.1867, 0.0443, 0.062], ["H", "2i", 0.192, 0.1896, 0.8473], ["H", "2i", 0.2314, 0.587, 0.7488], ["H", "2i", 0.2675, 0.8263, 0.6329], ["H", "2i", 0.314, 0.6524, 0.9723], ["H", "2i", 0.3251, 0.3267, 0.1506], ["H", "2i", 0.3983, 0.387, 0.401], ["O", "2i", 0.4731, 0.4449, 0.8436], ["N", "2i", 0.4562, 0.7828, 0.1971], ["N", "2i", 0.4842, 0.3108, 0.578], ["S", "2i", 0.3844, 0.0294, 0.2852]]}}, "values": {"formation_energy_eV_per_atom": -0.015, "energy_above_hull_meV_per_atom": 235, "cohesive_energy_eV_per_atom": 5.23, "band_gap_eV": 2.88, "gap_is_direct": false, "least_direct_gap_eV": 2.92, "density_g_per_cm3": 1.45, "volume_Å3_per_atom": 10.0, "magnetic_order": "none", "covalent_groups_of_non_metals_per_formula_unit": {"C16H12N2OS": 1}, "dimensions_of_bonding": 0, "is_polar": false, "nearest_neighbours_Å": {"C–H": 1.08, "C–O": 1.23, "C–N": 1.32, "C–C": 1.37, "C–S": 1.76}, "neighbours": {"C1, C2, C3, C4, C5, C6, C8, C9, C10, C11 and C12": "1 H at 1.08 to 1.09 Å and 2 C at 1.37 to 1.42 Å (C–C–C 118 to 122°)", "C7": "2 C at 1.39 and 1.40 Å (121° apart) and 1 S at 1.78 Å", "C13": "1 H at 1.09 Å, 1 N at 1.34 Å and 1 C at 1.39 Å (N–C–C 123°)", "C14": "1 N at 1.37 Å, 1 C at 1.38 Å (N–C–C 120°) and 1 S at 1.76 Å", "C15": "2 N at 1.32 and 1.44 Å and 1 C at 1.39 Å", "C16": "1 O at 1.23 Å, 1 C at 1.42 Å and 1 N at 1.43 Å", "H1, H2, H3, H4, H5, H6, H7, H8, H9, H10, H11 and H12": "1 C at 1.08 to 1.09 Å", "O": "1 C at 1.23 Å", "N1": "3 C (1 at 1.37, 1 at 1.43 and 1 at 1.44 Å)", "N2": "2 C at 1.32 and 1.34 Å (117° apart)", "S": "2 C at 1.76 and 1.78 Å (101° apart)"}, "lowest_mixture_of_other_formulas": [{"formula": "C", "share_of_atoms": 0.484}, {"formula": "(NH4)2S", "space_group": "Fm-3m", "share_of_atoms": 0.344, "formation_energy_eV_per_atom": -0.377, "structure_is_from": "OQMD"}, {"formula": "H2O", "space_group": "R-3", "share_of_atoms": 0.094, "formation_energy_eV_per_atom": -1.067, "structure_is_from": "the Materials Project"}, {"formula": "CH4", "space_group": "I-43m", "share_of_atoms": 0.078, "formation_energy_eV_per_atom": -0.258, "structure_is_from": "the Materials Project"}], "energy_above_that_mixture_meV_per_atom": 235}, "measured": ["Measured at 170 K: a = 7.215 Å, b = 9.420 Å, c = 10.430 Å, α = 76.34°, β = 79.37° and γ = 84.64° (Peng et al., RSC Adv., 2016; COD 7225497). The relaxed volume is 5.3% smaller. In the measured cell, the relaxed fractional coordinates put every atom but H within 0.25 Å of its measured place, and every H within 0.43 Å. A measured place of H is often rough, above all where it was found with X-rays, which hardly see H and put it too near the atom that it is bonded to. One C atom's nearest C in the measured crystal lies at 1.34 Å, and in the relaxed one those two lie 1.39 Å apart. Either the calculation or the measurement may be at fault, since published coordinates are often much less sure than the cell."], "notes_on_the_results": {"notes": ["DFT reaches this structure both by itself and after a learned potential has taken the relaxation's first steps. No distortion of lower symmetry was looked for, except any that an order of spins or orbitals brings, so the crystal may be unstable against one.", "Its volume ends 5% smaller than in the measured structure from which it began. The calculation leaves out thermal and zero-point expansion.", "The strongest bonds, judged by their lengths, form separate C₁₆H₁₂ON₂S groups, and the shortest contact between those is H–O at 2.16 Å. Between atoms other than H it is C–O at 3.15 Å.", "No moments survive from a start with parallel spins.", "The band gap is indirect, from the zone-boundary point k = (0.5, −0.5, 0) to Γ. The least direct gap lies at a point near k = (−0.47, 0.53, 0.12). Here k is in the reciprocal axes of the conventional cell."]}, "run_times": {"relaxation_and_ground_state": ["The learned potential PET-MAD, first guess at the structure, which DFT may not use (64 atoms): 48 s on 4 vCPUs (AMD EPYC).", "r²SCAN+rVV10 single point, 2 runs (64 atoms, 18 k-points, spin-polarised): 13 to 17 s each on 16 vCPUs (AMD EPYC).", "r²SCAN+rVV10 relaxation, 5 runs (64 atoms): from 10 s (18 k-points, 2 steps) to 54 s (18 k-points, 14 steps) on 16 vCPUs, summing to 2.1 min.", "r²SCAN+rVV10 single point with band energies, 3 runs (64 atoms, 18 k-points): from 15 s (bands at 15 k-points) to 25 s (bands at 81 k-points) on 16 vCPUs, summing to 61 s.", "Together these used 61 vCPU-minutes."]}}